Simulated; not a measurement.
{"formula": "Na2BiSbSe4", "space_group": "I-4m2", "property": "band gap", "method": {"name": "HSE06, without phonons or spin–orbit coupling, but for the values that name the coupling", "program": "dft", "known_error": "In our tests on 27 semiconductors to which it gave under 1 eV, HSE06 missed the measured gap by 0.2 eV on average."}, "notes": ["HSE06's band edges were sought on its k-mesh, at points where the ground state's bands lie at or near their edges, and where its own levels pointed to a narrower gap. So a place that symmetry doesn't fix is usually taken from those bands, and is only rough.", "The change that spin–orbit coupling makes to the gap is from HSE06 made self-consistent with it.", "In our tests on 16 gaps under 4 eV, HSE06 with the coupling was 0.2 eV narrower than measured on average, and it can be 1 eV narrower in an ionic crystal.", "Coordinates of k are in the reciprocal axes of the conventional cell."], "caution": "Some of these results are doubtful; see the notes after them.", "values": {"band_gap_eV": 0.34, "gap_type": "indirect", "valence_top_at": "near k = (0.46, 0.46, 0.04)", "conduction_bottom_at": "zone-boundary point k = (0.5, 0.5, 0.5)", "least_direct_gap_eV": 0.42, "least_direct_gap_at": "zone-boundary point k = (0.5, 0.5, 0.5)", "band_gap_with_spin_orbit_eV": 0.0}, "structure": {"cell": {"a": 5.815, "c": 11.959}, "sites": [["Na", "2a", 0, 0, 0], ["Na", "2c", 0, 0.5, 0.25], ["Bi", "2b", 0, 0, 0.5], ["Sb", "2d", 0, 0.5, 0.75], ["Se", "4e", 0, 0, 0.2549], ["Se", "4f", 0, 0.5, 0.5114]], "relaxed_in": "r²SCAN+rVV10", "starting_structure": "a calculated one from the Alexandria database"}, "ground_state": {"method": "r²SCAN+rVV10", "program": "dft", "energy_above_hull_meV_per_atom": 36, "band_gap_eV": 0.22, "band_gap_with_spin_orbit_eV": 0.0, "magnetic_order": "none"}, "notes_on_the_results": {"notes": ["At their nearest, the two edges' k-points lie 0.25 Å⁻¹ apart.", "With the coupling, any gap is under 0.05 eV."]}, "run_times": {"this_property": ["HSE06 single point with band energies, 2 runs (8 atoms, 75 k-points): 18 s (bands at 3 k-points) and 22 s (bands at 4 k-points) on 16 vCPUs (Intel Xeon).", "HSE06+SOC single point with band energies (8 atoms, 75 k-points, bands at 4 k-points): 2.2 min on 32 vCPUs (Intel Xeon).", "Together these used 83 vCPU-minutes."]}}